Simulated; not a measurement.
{"material": "amorphous SiO₂/largely crystalline HfO₂ with an oxide layer of 50% Al and 50% Ga", "family": "dipole layers between amorphous silica and largely crystalline hafnia", "design": {"dopant": "Ga", "codopant": "Al", "share": 50}, "added_cations_1e14_per_cm2": {"Al": 3.63, "Ga": 3.63}, "method": "Learned potentials made this structure. NEP89 quenched the two films, and PET-MAD relaxed them, and then, with every mass set to 25 u, melted the middle of the stack at 5000 K, held it at 3200 K for 4.5 ps, cooled it to 1400 K in 9 ps and then to 100 K, and relaxed it. r²SCAN at 500 eV (PAW, Γ point, dipole correction) then relaxed it for up to 12 steps, towards 0.12 eV/Å. Atoms tagged 0 stayed where the potentials put them, and those tagged 2 moved as one body. The undoped stacks' and crystalline oxides' values were calculated beforehand in the DFT code, with the same PAW files. A threshold shift is the vacuum step of a blank, which is the same stack with a layer of HfO₂, less this stack's.", "check_against_measurements": "This method missed its check: for six elements, differences between mean shifts were 0.32 V off, where 0.25 was allowed and predicting no change gives 0.44. That supports a large change's direction, and not its size. The other quantities are unchecked. Measured with Al alone, in other stacks: +40 mV for each 10¹⁴/cm² (Suarez-Segovia et al., IEEE Electron Device Letters), and +0.12 V for 0.56 nm of its oxide (Zheng et al., IEEE Transactions on Electron Devices, 2022). No measured shift was compared for Ga.", "limits": "There is no silicon channel, gate metal or fixed charge, and the layer was put at the interface by hand. The potentials have no explicit long-range electrostatics. PET-MAD's energies favour large dipoles more than r²SCAN's do, so it probably exaggerates differences between layers. The slab's free faces can set its gap. The melt's height is fixed by an assumed volume for each oxide, which the added thickness mostly repeats.", "note": "This is one small glass. Its step scatters from glass to glass by 0.6 to 1.2 V, depending on the layer, so only the mean of many is a prediction. A state's shares are as the DFT code divides it among the atoms, and another division would give other shares.", "zero_of_the_shifts": "The blank only adds HfO₂ to HfO₂, which should shift nothing, yet its vacuum step lies 0.26 ± 0.05 V from that of the stack with no layer, for an unknown cause. So the zero of these shifts is unsure by about that much, and those from the blank were mostly more negative than the measured ones.", "threshold_shift_of_all_cells_V": {"mean": 0.173, "standard_error": 0.076, "cells": 128, "mean_from_the_stack_with_no_layer": 0.437}, "r2SCAN": {"vacuum_step_hafnia_less_silica_eV": -0.318, "slab_gap_eV": 4.263, "highest_filled_state_shares": {"O": 0.95, "Si": 0.0, "Hf": 0.05, "Ga": 0.0, "Al": 0.0}, "lowest_empty_state_shares": {"O": 0.6, "Si": 0.13, "Hf": 0.12, "Ga": 0.14, "Al": 0.01}, "threshold_shift_V": -1.1, "largest_force_left_eV_per_angstrom": 0.059, "dopants": {"Al": {"effective_coordination_number": 4.51, "oxygen_bond_angstrom": 1.813, "share_of_its_oxygens_on_Si": 0.25, "share_of_its_oxygens_on_Hf": 0.75}, "Ga": {"effective_coordination_number": 4.02, "oxygen_bond_angstrom": 1.872, "share_of_its_oxygens_on_Si": 0.44, "share_of_its_oxygens_on_Hf": 0.56}}, "Si_O_Si_bridges": 41, "oxygens_on_one_Si": 14, "O_O_bonds": 0}, "structure_from_the_learned_potentials": {"cell_angstrom": [10.5, 10.5, 29.0], "elements": "O O O O O O Si O O O O O Si Si O O Si O O Si O O Si Si O O O Si O Si Si O O O O O Si O O O Si O O Si Si Si O Si Si Si Si Si O O Si Si O O O O O Si O O Si O O O O O O O Hf O Hf Hf O Hf Hf Hf O Hf O O O O O O O Hf Hf O Hf Hf O O O O Hf O O O Hf O O O O Hf O O O O O Hf O O O Hf Hf Hf O Hf O O O Hf Hf O O O O O O O O O O Hf Hf O O O Hf O Ga O O O Al O O Al Ga O O Al Al O Ga O O O Ga O", "tags": "11011101000011110100001111110101011001101010001011111001111110011000000121112121222212212121211121221121211211122111211112222122112212222121112211111111111111111111", "positions_angstrom": [[7.452, 3.489, 11.842], [4.273, 2.954, 12.227], [5.738, 10.232, 6.503], [1.39, 3.088, 12.523], [2.674, 4.259, 10.607], [3.885, 0.476, 11.11], [6.43, 6.566, 7.731], [9.055, 7.1, 12.366], [1.25, 0.537, 7.616], [0.655, 1.933, 5.496], [3.642, 8.702, 6.941], [6.142, 5.999, 9.253], [4.417, 4.364, 16.61], [5.074, 6.7, 10.221], [10.047, 1.356, 9.296], [4.597, 0.762, 13.565], [0.728, 7.141, 8.132], [2.205, 1.74, 9.686], [9.621, 7.134, 5.586], [8.644, 1.46, 8.471], [10.139, 5.967, 7.89], [3.02, 0.403, 5.823], [4.248, 4.026, 11.011], [0.479, 2.152, 13.45], [6.543, 9.271, 13.042], [7.338, 2.674, 14.533], [9.0, 4.56, 13.55], [1.733, 4.55, 11.918], [0.461, 9.756, 5.39], [5.697, 7.886, 12.738], [0.999, 1.764, 8.653], [4.706, 5.56, 11.296], [2.16, 6.698, 7.48], [0.855, 7.435, 9.757], [5.384, 3.409, 10.01], [4.944, 6.432, 7.017], [1.363, 0.512, 6.0], [7.701, 2.418, 9.382], [0.171, 6.166, 14.218], [7.773, 0.113, 8.244], [3.145, 0.406, 9.715], [8.379, 9.39, 6.074], [9.418, 2.08, 13.017], [7.14, 9.61, 7.131], [4.124, 10.233, 6.881], [3.674, 7.267, 7.652], [6.226, 1.341, 11.418], [10.28, 2.947, 6.481], [9.851, 5.816, 12.833], [0.535, 9.681, 12.847], [1.17, 8.727, 10.652], [6.729, 2.669, 10.628], [1.072, 0.63, 13.296], [0.056, 8.493, 7.537], [9.87, 8.713, 6.084], [4.752, 1.388, 12.128], [10.468, 9.649, 11.298], [0.287, 5.245, 11.633], [4.632, 5.842, 15.994], [2.196, 7.576, 15.21], [0.57, 2.841, 14.95], [9.252, 5.818, 6.533], [8.962, 2.128, 7.019], [5.585, 7.901, 11.137], [8.184, 3.145, 13.26], [9.746, 4.379, 5.89], [3.961, 7.389, 9.247], [6.796, 8.162, 7.794], [7.65, 5.815, 6.939], [4.055, 0.388, 8.374], [0.745, 3.134, 7.796], [2.224, 9.575, 9.805], [5.152, 6.713, 22.079], [3.566, 4.409, 18.068], [5.468, 9.983, 14.751], [8.153, 8.125, 13.879], [5.151, 2.829, 23.552], [6.771, 8.386, 19.513], [3.402, 4.125, 23.183], [1.572, 5.503, 18.425], [1.652, 2.829, 23.555], [6.903, 9.376, 23.18], [10.402, 0.346, 21.794], [6.902, 2.875, 21.598], [2.561, 5.523, 12.9], [5.154, 8.081, 23.55], [5.152, 0.021, 23.604], [8.838, 7.541, 15.679], [3.4, 2.874, 21.598], [0.315, 8.202, 15.992], [3.402, 9.375, 23.18], [7.234, 7.387, 17.802], [6.9, 4.125, 23.182], [8.534, 5.735, 18.069], [3.504, 3.428, 15.643], [1.191, 4.904, 16.454], [3.402, 0.347, 21.791], [5.156, 2.085, 19.846], [8.65, 6.711, 22.08], [10.405, 8.126, 21.594], [9.491, 9.286, 17.461], [7.663, 1.897, 17.658], [10.402, 9.373, 23.181], [1.706, 1.513, 19.984], [3.403, 5.598, 21.793], [10.212, 1.106, 18.286], [4.909, 9.428, 19.212], [1.651, 6.711, 22.078], [8.614, 1.875, 19.966], [8.686, 4.74, 16.386], [7.347, 9.48, 15.33], [8.652, 8.08, 23.551], [8.651, 0.022, 23.61], [6.929, 2.868, 19.338], [8.647, 9.594, 19.806], [1.785, 4.06, 19.822], [10.403, 2.873, 21.6], [0.095, 2.78, 19.457], [10.233, 8.345, 19.443], [3.266, 2.709, 19.291], [7.006, 9.93, 17.992], [5.153, 1.462, 22.08], [3.403, 8.124, 21.596], [1.652, 5.271, 23.606], [5.151, 5.271, 23.607], [3.391, 8.115, 19.538], [1.652, 1.461, 22.082], [8.653, 2.83, 23.555], [1.614, 9.336, 19.195], [8.718, 6.984, 19.907], [8.648, 5.271, 23.609], [6.9, 5.597, 21.793], [1.587, 6.888, 19.995], [6.905, 8.126, 21.595], [1.651, 8.079, 23.549], [6.904, 0.349, 21.792], [1.653, 0.02, 23.608], [1.576, 0.403, 17.906], [10.401, 4.125, 23.184], [2.944, 7.091, 17.884], [5.655, 0.953, 16.109], [5.152, 7.07, 19.985], [8.654, 1.462, 22.083], [10.4, 5.597, 21.795], [2.646, 7.199, 13.486], [4.292, 8.113, 13.541], [4.572, 9.048, 16.326], [3.553, 0.984, 18.021], [8.582, 0.408, 18.481], [5.8, 3.597, 16.983], [1.708, 8.489, 12.305], [7.908, 8.719, 16.811], [10.143, 4.786, 15.378], [10.158, 9.052, 14.028], [7.257, 4.721, 19.114], [1.865, 3.303, 16.115], [6.746, 2.364, 16.17], [0.08, 7.023, 17.774], [5.102, 10.479, 17.656], [1.32, 9.872, 16.284], [10.111, 4.59, 18.764], [6.637, 6.845, 13.521], [3.751, 7.384, 16.262], [1.614, 2.543, 17.68]]}, "structure_after_r2SCAN": {"cell_angstrom": [10.5, 10.5, 29.0], "elements": "O O O O O O Si O O O O O Si Si O O Si O O Si O O Si Si O O O Si O Si Si O O O O O Si O O O Si O O Si Si Si O Si Si Si Si Si O O Si Si O O O O O Si O O Si O O O O O O O Hf O Hf Hf O Hf Hf Hf O Hf O O O O O O O Hf Hf O Hf Hf O O O O Hf O O O Hf O O O O Hf O O O O O Hf O O O Hf Hf Hf O Hf O O O Hf Hf O O O O O O O O O O Hf Hf O O O Hf O Ga O O O Al O O Al Ga O O Al Al O Ga O O O Ga O", "tags": "11011101000011110100001111110101011001101010001011111001111110011000000121112121222212212121211121221121211211122111211112222122112212222121112211111111111111111111", "positions_angstrom": [[7.582, 3.483, 11.848], [4.342, 2.99, 12.264], [5.738, 10.232, 6.503], [1.45, 3.076, 12.443], [2.768, 4.279, 10.59], [3.932, 0.541, 11.103], [6.43, 6.566, 7.731], [9.158, 7.125, 12.36], [1.25, 0.537, 7.616], [0.655, 1.933, 5.496], [3.642, 8.702, 6.941], [6.142, 5.999, 9.253], [4.587, 4.408, 16.63], [5.098, 6.734, 10.226], [10.05, 1.345, 9.288], [4.634, 0.761, 13.572], [0.728, 7.141, 8.132], [2.207, 1.746, 9.678], [9.621, 7.134, 5.586], [8.644, 1.46, 8.471], [10.139, 5.967, 7.89], [3.02, 0.403, 5.823], [4.326, 4.065, 11.052], [0.604, 2.163, 13.451], [6.61, 9.297, 13.044], [7.441, 2.71, 14.536], [9.121, 4.581, 13.54], [1.806, 4.553, 11.892], [0.461, 9.756, 5.39], [5.766, 7.916, 12.723], [0.999, 1.764, 8.653], [4.759, 5.609, 11.327], [2.16, 6.698, 7.48], [0.87, 7.455, 9.75], [5.467, 3.451, 10.061], [4.944, 6.432, 7.017], [1.363, 0.512, 6.0], [7.721, 2.425, 9.38], [0.302, 6.197, 14.18], [7.773, 0.113, 8.244], [3.165, 0.427, 9.728], [8.379, 9.39, 6.074], [9.529, 2.079, 13.068], [7.14, 9.61, 7.131], [4.124, 10.233, 6.881], [3.674, 7.267, 7.652], [6.28, 1.367, 11.453], [10.28, 2.947, 6.481], [9.952, 5.837, 12.818], [0.624, 9.699, 12.849], [1.21, 8.728, 10.666], [6.799, 2.686, 10.662], [1.194, 0.638, 13.286], [0.056, 8.493, 7.537], [9.87, 8.713, 6.084], [4.8, 1.416, 12.15], [10.527, 9.673, 11.312], [0.372, 5.266, 11.602], [4.815, 5.888, 16.02], [2.302, 7.582, 15.234], [0.763, 2.877, 14.924], [9.252, 5.818, 6.533], [8.962, 2.128, 7.019], [5.648, 7.941, 11.112], [8.309, 3.167, 13.276], [9.746, 4.379, 5.89], [3.961, 7.389, 9.247], [6.796, 8.162, 7.794], [7.65, 5.815, 6.939], [4.055, 0.388, 8.374], [0.745, 3.134, 7.796], [2.266, 9.583, 9.828], [5.297, 6.751, 22.076], [3.722, 4.444, 18.074], [5.561, 10.026, 14.771], [8.235, 8.139, 13.881], [5.296, 2.867, 23.55], [6.901, 8.416, 19.514], [3.546, 4.163, 23.18], [1.722, 5.537, 18.432], [1.797, 2.868, 23.552], [7.048, 9.414, 23.177], [10.547, 0.384, 21.791], [7.046, 2.914, 21.595], [2.633, 5.497, 12.902], [5.299, 8.119, 23.547], [5.296, 0.06, 23.602], [8.939, 7.563, 15.666], [3.545, 2.912, 21.595], [0.419, 8.26, 16.006], [3.547, 9.414, 23.177], [7.378, 7.413, 17.812], [7.044, 4.163, 23.179], [8.692, 5.764, 18.069], [3.685, 3.482, 15.646], [1.372, 4.947, 16.438], [3.547, 0.386, 21.788], [5.308, 2.108, 19.835], [8.795, 6.75, 22.077], [10.55, 8.164, 21.591], [9.596, 9.325, 17.433], [7.82, 1.909, 17.65], [10.547, 9.411, 23.178], [1.85, 1.554, 19.971], [3.548, 5.636, 21.79], [10.362, 1.134, 18.285], [5.037, 9.466, 19.219], [1.796, 6.75, 22.075], [8.763, 1.911, 19.962], [8.868, 4.763, 16.383], [7.436, 9.486, 15.325], [8.797, 8.118, 23.548], [8.796, 0.06, 23.606], [7.084, 2.888, 19.34], [8.792, 9.633, 19.8], [1.928, 4.093, 19.821], [10.548, 2.911, 21.597], [0.231, 2.818, 19.457], [10.376, 8.384, 19.458], [3.414, 2.749, 19.304], [7.128, 9.952, 17.988], [5.298, 1.5, 22.077], [3.548, 8.163, 21.593], [1.796, 5.309, 23.602], [5.296, 5.31, 23.604], [3.528, 8.152, 19.545], [1.797, 1.5, 22.079], [8.798, 2.869, 23.552], [1.757, 9.372, 19.178], [8.88, 7.011, 19.895], [8.793, 5.309, 23.606], [7.045, 5.636, 21.79], [1.73, 6.924, 19.991], [7.05, 8.164, 21.592], [1.796, 8.118, 23.546], [7.049, 0.388, 21.789], [1.798, 0.059, 23.605], [1.724, 0.447, 17.906], [10.546, 4.164, 23.181], [3.094, 7.122, 17.892], [5.788, 0.993, 16.107], [5.296, 7.108, 19.976], [8.799, 1.501, 22.08], [10.544, 5.636, 21.792], [2.712, 7.172, 13.508], [4.353, 8.091, 13.515], [4.682, 9.076, 16.326], [3.698, 1.02, 18.013], [8.734, 0.424, 18.454], [5.964, 3.631, 17.018], [1.764, 8.476, 12.303], [8.015, 8.741, 16.805], [10.326, 4.835, 15.382], [10.241, 9.091, 14.032], [7.438, 4.733, 19.113], [2.044, 3.345, 16.109], [6.892, 2.398, 16.185], [0.228, 7.072, 17.767], [5.24, 10.519, 17.671], [1.444, 9.911, 16.282], [10.276, 4.63, 18.747], [6.726, 6.865, 13.471], [3.874, 7.402, 16.265], [1.766, 2.582, 17.666]]}, "run_times": ["melt and quench of 2 cells with the learned potential PET-MAD, 64 runs (164 atoms): 2,013 to 5,082 s each on 4 vCPUs (AMD EPYC, Intel Xeon).", "r²SCAN relaxation, 128 runs (164 atoms): 107 to 628 s each on 16 vCPUs (AMD EPYC, Intel Xeon).", "HSE06 single point, 4 runs (164 atoms): 346 to 918 s each on 16 vCPUs (AMD EPYC, Intel Xeon)."]}